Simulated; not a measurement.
{"material": "amorphous Ni₅₆Y₃₆Si₈", "nominal_atomic_percent": {"Ni": 56.0, "Si": 8.0, "Y": 36.0}, "how_its_cells_were_made": "The learned potential PET-MAD-S 1.6 cooled 6 melts of about 100 atoms (starting temperature 2000 to 2200 K) at 22 to 25 K/ps, with its pressure corrected to DFT's, to 45% of their starting temperature, and then to 300 K in a few ps. VASP, in r²SCAN at one k-point, without spin, then relaxed each glass's atoms and volume at 0 K. So fast a quench leaves more disorder than a real glass has, and the composition may really crystallise or unmix.", "cell": "Number 1 of 6. One cell's values scatter about the glass's.", "atoms_in_the_cell": {"Ni": 56, "Si": 8, "Y": 36}, "structure": {"method": "A learned potential's quench, relaxed in r²SCAN by VASP.", "cubic_cell_side_angstrom": 12.041, "positions_angstrom": {"Ni": [[7.15, 10.18, 2.18], [9.72, 8.26, 0.59], [0.46, 7.83, 6.52], [8.63, 1.21, 4.65], [1.05, 11.48, 8.5], [7.72, 1.79, 0.34], [2.36, 5.68, 11.37], [10.63, 8.53, 10.44], [5.14, 10.96, 11.61], [10.62, 2.37, 3.45], [10.59, 10.97, 9.41], [8.49, 3.09, 2.43], [0.45, 3.81, 2.4], [2.15, 5.45, 1.75], [1.94, 3.87, 6.38], [5.94, 10.32, 4.33], [10.79, 0.18, 11.86], [5.87, 7.67, 1.7], [11.85, 4.21, 4.7], [7.39, 11.43, 0.13], [1.19, 11.53, 3.64], [1.88, 8.07, 1.86], [6.53, 0.1, 9.97], [10.94, 0.14, 4.07], [8.17, 10.17, 9.74], [0.27, 3.87, 8.05], [0.2, 9.31, 8.62], [2.45, 11.78, 6.53], [10.93, 8.74, 4.91], [3.59, 12.04, 4.29], [7.34, 7.97, 9.25], [4.54, 8.5, 5.14], [7.17, 2.19, 6.95], [6.56, 0.27, 5.58], [2.34, 1.74, 11.66], [8.42, 4.24, 7.45], [5.63, 9.93, 9.48], [1.84, 10.4, 1.61], [2.24, 4.51, 4.15], [7.64, 4.19, 11.98], [5.08, 7.63, 9.07], [5.65, 11.75, 7.78], [10.29, 6.8, 2.47], [3.76, 7.0, 0.95], [6.26, 6.37, 5.42], [0.05, 4.38, 10.49], [5.43, 2.05, 8.83], [10.23, 3.9, 9.14], [3.38, 6.26, 9.36], [4.36, 4.4, 5.35], [8.03, 6.51, 7.53], [10.33, 5.68, 7.56], [8.68, 8.49, 2.76], [3.13, 0.49, 2.14], [1.44, 1.71, 7.53], [8.88, 0.41, 10.6]], "Si": [[4.52, 10.89, 5.96], [10.26, 4.56, 3.08], [6.66, 8.16, 3.86], [0.21, 5.53, 6.44], [6.33, 3.4, 1.67], [9.57, 10.32, 11.57], [1.36, 3.77, 0.21], [3.04, 11.63, 0.09]], "Y": [[9.84, 8.57, 7.83], [11.32, 9.67, 2.37], [0.55, 1.1, 1.56], [7.07, 8.76, 11.77], [9.23, 0.33, 1.93], [4.38, 9.83, 2.16], [7.88, 2.74, 9.72], [6.41, 8.85, 6.94], [3.49, 0.11, 9.32], [4.37, 6.24, 3.4], [0.58, 6.65, 9.12], [4.31, 1.89, 6.33], [3.49, 3.14, 2.29], [5.11, 1.72, 11.68], [10.25, 3.29, 0.27], [10.31, 2.76, 6.35], [5.29, 5.51, 11.44], [2.9, 9.28, 7.85], [9.1, 6.09, 10.24], [3.5, 8.66, 11.1], [11.77, 1.55, 9.7], [12.02, 6.6, 0.38], [7.89, 5.94, 1.89], [6.07, 0.72, 2.89], [2.1, 9.38, 4.63], [2.71, 3.58, 9.37], [8.42, 12.02, 7.81], [5.82, 4.91, 7.87], [3.09, 6.34, 6.57], [8.68, 10.47, 4.65], [0.53, 10.28, 11.18], [0.55, 6.58, 3.74], [1.32, 1.84, 4.75], [11.76, 11.07, 6.37], [7.07, 3.66, 4.72], [9.24, 6.59, 5.11]]}}, "density": {"method": "The volume that VASP's r²SCAN gave after the learned potential's quench.", "known_error": "Against 31 measured amorphous metals it was 3% high on average, and its root-mean-square error in a change was 9%.", "g_per_cm3": 6.39}, "resistivity": {"method": "Calculated by the Kubo–Greenwood formula, in r²SCAN without spin, by our plane-wave PAW DFT code, at 500 eV on a shifted 3×3×3 mesh. The formula's delta function is broadened to a half-width of 0.1 eV at 1/e of its height. The conductivity is averaged over the axes. The structure is VASP's relaxed one, with no thermal motion, so the temperature enters only by the Fermi function. Spin–orbit coupling, localisation beyond the cell, and a real sample's impurities, voids and surfaces are left out.", "known_error": "It narrowly missed our bar on 93 measured amorphous metals with under 40% of Mn, Fe and Co. It was about 10% low on average, and the root-mean-square error of the logarithm was 26% (32% among films), against 53% for one constant. By a split made afterwards, the 71 that are based on transition metals give 21% against 28%, with 83% of clearly different pairs in the right order, where our bar is 85%. All ten that measure over 300 µΩ cm came out at 0.4 to 0.7 of that. Only one of the 93 held nitrogen, and none was a boride or phosphide of an early transition metal.", "at_300_k_microohm_cm": 185.0, "at_other_broadenings_microohm_cm": {"0.05 eV": 172.0, "0.2 eV": 193.0, "0.4 eV": 196.0}, "notes_on_the_results": {"cautions": ["Among the checked alloys that were calculated at 100 to 200 µΩ cm, one constant did as well as this method (22%), so a small difference from another such alloy may not be real."]}}, "density_of_states": {"method": "Our sums over the same levels, in r²SCAN without spin, by our plane-wave PAW DFT code, each broadened by exp(−x²/s²) with s = 0.15 eV, and counting both spins.", "known_error": "It wasn't checked against measurements. A measured Sommerfeld coefficient is larger than the bare one, by the electrons' coupling to vibrations and spins.", "at_the_fermi_level_per_ev_and_atom": 0.66}, "run_times": ["r²SCAN ground state and Kubo–Greenwood sums in our DFT code (100 atoms): 316 s on 16 vCPUs (AMD EPYC)."]}